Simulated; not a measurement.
{"formula": "CuAg5Ga4", "space_group": "C2/m", "property": "optical response and colour of a metal", "method": {"name": "r²SCAN", "program": "dft", "known_error": "In our tests on 21 metals, its reflectance near 633 nm missed the measured one by 4 percentage points in the median, but by 19 to 28 in copper, TiN and AuAl₂, and in an earlier test by 38 in VN."}, "notes": ["The spectrum is that of independent particles, without local fields or spin–orbit coupling. The free electrons' damping isn't calculated, but taken as 0.1 eV. The transitions between bands are smeared by 0.1 eV, and their lifetimes, which would smooth peaks and dips, are left out.", "A reflectance is a flat surface's at normal incidence, and the colour is that of its mirror reflection in daylight. They and ε are means over polarisations. The film is free-standing and has that mean ε, and the sunlight is AM1.5G. The sphere is far smaller than the wavelength, and a value for a range is a mean over photon energy.", "r²SCAN puts the filled d bands of Ag too high, so any transitions from them begin too low, in a true metal by some tenths of an eV.", "The lowest plasmon is taken as the first energy at which ε₁ rises through zero with an ε₂ under 2, or under 5 if that zero is sharp. The strongest peak of energy loss can lie far higher. Over 8 eV ε₁ often grazes zero, so the plasmon can be many eV wide, and another zero could have counted. Its energy hasn't been tested against measurement."], "values": {"unscreened_plasma_energy_of_free_electrons_eV": 5.83, "least_unscreened_plasma_energy_over_polarisations_eV": 4.5, "polarisation_of_plasmon_and_onset": "in the direction in which the crystal conducts best", "lowest_plasmon_eV": 11.25, "interband_onset_eV": null, "reflectance_percent": {"450 nm": 77, "550 nm": 78, "633 nm": 78, "650 nm": 78}, "permittivity_at_633_nm": {"ε1": -22, "ε2": 23}, "interband_ε2": {"0.5 eV": 142, "0.75 eV": 77, "1 eV": 55, "1.25 eV": 42, "1.5 eV": 33, "2 eV": 22, "3 eV": 7.0, "5 eV": 4.3}, "plasmonic_quality_−ε1/ε2_at_633_nm": 0.95, "colour_CIELAB": {"L*": 91, "a*": 0, "b*": 1, "C*": 1}, "sunlight_absorbed_by_an_opaque_piece_percent": 22, "daylight_through_a_10_nm_film_percent": 18, "width_of_hyperbolic_range_eV": 0.0, "absorption_of_a_small_sphere_in_water_um2_per_um3": {"400 to 700 nm": 10, "700 to 1350 nm": 2.3}, "mean_interband_ε2_from_800_to_2500_nm": 63}, "structure": {"cell": {"a": 14.123, "b": 2.937, "c": 8.188, "beta": 96.93}, "sites": [["Cu", "2a", 0, 0, 0], ["Ag", "2c", 0, 0, 0.5], ["Ag", "4i", 0.3111, 0, 0.4058], ["Ag", "4i", 0.3535, 0, 0.7675], ["Ga", "4i", 0.1852, 0, 0.9087], ["Ga", "4i", 0.4601, 0, 0.2262]], "relaxed_in": "r²SCAN", "starting_structure": "a calculated one from the Alexandria database"}, "ground_state": {"method": "r²SCAN", "program": "dft", "energy_above_hull_meV_per_atom": 115, "magnetic_order": "none"}, "notes_on_the_results": {"notes": ["The free electrons' plasma energy is 5.83 eV (6.9 along b, 5.8 at 37° from c and 4.5 at 30° from a). The plasmon is given for light polarised in the direction in which the crystal conducts best. With the transitions between bands, the lowest plasmon lies at 11.25 eV, where that polarisation's ε₁ rises through zero and ε₂, with the free electrons' part, is 1.2.", "For light polarised in the direction in which the crystal conducts best, the ε₂ of the transitions between bands is already over 1 at 0.3 eV, the lowest energy that is looked at, so no onset is given. A clear window, in which it stays under 1 just above the plasmon, is looked for only where the plasmon lies under 5 eV.", "At 633 nm, by axis, ε is −29 + 12i along b, −24 + 24i at 46° from c and −14 + 34i at 39° from a. Depending on the polarisation, the reflectance runs from 69 to 88%, a contrast of 18 points by the unrounded values.", "The absorption of a small sphere of it in water has no strong, clear peak between 0.5 and 5 eV, but rises to 127 μm² per μm³ by 5 eV. The sphere's plasmon needs ε₁ near −3.5 and a small ε₂."]}, "run_times": {"this_property": ["r²SCAN single point with independent-particle optics (10 atoms, 360 k-points, 180-point k-mesh for the optics, 135 bands, k·p interpolation between the k-points): 45 s on 16 vCPUs (AMD EPYC)."]}}